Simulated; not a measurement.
{"formula": "La2Ru2CP2", "space_group": "C2/m", "property": "electric field gradients and quadrupole couplings", "method": {"name": "r²SCAN", "program": "dft", "known_error": "In our tests on 74 crystals, 83 quadrupole couplings of various elements lay typically 10% from the measured ones, and within 25% four times in five, though small ones can be far off."}, "notes": ["The gradients are for atoms at rest. Vzz is the tensor's principal value of largest size. A coupling is the size of eQVzz/h, for the isotope's tabulated quadrupole moment Q (Stone, IAEA, INDC(NDS)-0833, 2021)."], "caution": "Some of these results are doubtful; see the notes after them.", "values": {"sites": {"La": {"Vzz_1e21_V_per_m2": 7.43, "asymmetry": 0.45, "Vzz_axis": "at 63° to its shortest bond (to C)", "isotope": "139La", "quadrupole_coupling_size_MHz": 37.0, "highest_NQR_line_MHz": 7.76}, "Ru": {"Vzz_1e21_V_per_m2": -2.49, "asymmetry": 0.33, "isotope": "101Ru", "quadrupole_coupling_size_MHz": 27.7, "highest_NQR_line_MHz": 8.13}, "C": {"Vzz_1e21_V_per_m2": -2.64, "asymmetry": 0.05}, "P": {"Vzz_1e21_V_per_m2": -2.64, "asymmetry": 0.98}}}, "structure": {"cell": {"a": 11.181, "b": 4.024, "c": 6.993, "beta": 125}, "sites": [["La", "4i", 0.436, 0, 0.6831], ["Ru", "4i", 0.1923, 0, 0.0755], ["C", "2a", 0, 0, 0], ["P", "4i", 0.1906, 0, 0.7349]], "relaxed_in": "r²SCAN", "starting_structure": "a calculated one from the Alexandria database"}, "ground_state": {"method": "r²SCAN", "program": "dft", "energy_above_hull_meV_per_atom": 19, "magnetic_order": "none"}, "notes_on_the_results": {"notes": ["At Ru, C and P, a coarser mesh of k-points may change the gradient by up to a quarter, or by 0.04 × 10²¹ V/m² where it is small.", "Where the asymmetry is near 1, Vzz's sign and axis say little."]}, "run_times": {"this_property": ["r²SCAN single point with electric field gradients, 2 runs (7 atoms): 14 s (1,536 k-points) and 33 s (3,267 k-points) on 16 vCPUs (AMD EPYC)."]}}